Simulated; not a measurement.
{"formula": "BaCo3V2O8(OH)2", "space_group": "R-3m", "property": "lattice thermal conductivity", "of": {"temperature_K": 300}, "method": {"name": "the phonons' Boltzmann equation with three-phonon, four-phonon and isotope scattering but none by spins, and wave-like tunnelling between branches, on forces from r²SCAN+U", "program": "The DFT code, phono3py 4.13 and FourPhonon 1.3, with our own scripts for the force constants", "known_error": "Our test against measurement left out runs that failed such a check."}, "notes": ["Hydrogen's zero-point motion is large, and its effect on the force constants is left out. In our test, r²SCAN gave LiH 1.5 times its measured conductivity, and NaH 3 times a pressed pellet's.", "An element's sites are numbered in the order in which the structure lists them.", "Wavevectors q are in the reciprocal axes of the conventional cell.", "The remaining notes are on the crystal's structure and ground state.", "In our tests on oxides, the gap in r²SCAN with a U missed measured ones by 0.5 eV on average, and was about as often too wide as too narrow.", "r²SCAN+U can choose the wrong magnetic order, or give one to a crystal that really has none."], "caution": "Some of these results are doubtful; see the notes after them.", "values": {"conductivity_W_per_m_K": null}, "structure": {"cell": {"a": 5.911, "c": 21.1}, "sites": [["Ba", "3a", 0, 0, 0], ["Co", "9d", 0.5, 0, 0.5], ["V", "6c", 0, 0, 0.4134], ["O", "6c", 0, 0, 0.2126], ["O", "6c", 0, 0, 0.3345], ["O", "18h", 0.162, 0.838, 0.5612], ["H", "6c", 0, 0, 0.2596]], "relaxed_in": "r²SCAN+U (U = 2.3 eV on Co and 1 eV on V)", "starting_structure": "a measured one from the Crystallography Open Database"}, "ground_state": {"method": "r²SCAN+U", "program": "dft", "energy_above_hull_meV_per_atom": 0, "magnetic_order": "antiferromagnetic"}, "notes_on_the_results": {"notes": ["Those differ slightly, which adds to the error of any difference between the runs, and can by itself fail a check.", "The conductivity isn't settled, since the fitted force constants miss the harmonic forces by 56.9%, where the limit is 15%. That is a failure of the fit, which in a magnet or a metal can come of the electrons changing their state as the atoms move.", "The solution itself came to 1.49 W/(m K), as a mean over directions. That and the figures below may be far off, and count as no values. The force constants were fitted to the forces in 40 randomly displaced supercells, with Born charges found by perturbation theory with PBEsol+U, on the crystal as relaxed in that, with a U of 3.32 eV on Co and 2.4 eV on V.", "By direction, the solution came to 1.71 W/(m K) in the plane of a and b, and 1.04 along c.", "The forces are those of the antiferromagnetic state that was calculated, at 0 K. Its spins or orbitals then have less symmetry than the crystal, so the fit averages the force constants over their domains, and misses the harmonic forces by 56.9%. Heat that the spins carry is left out, and so is their scattering of phonons. That scattering would lower the lattice's part, above all where the spins are disordered. In our test at 300 K, MnF₂, MnO and MnTe, and NiO and Fe₂O₃ with a U, came out at 0.7 to 1.4 times their measured conductivities, but Cr₂O₃ at 3.4 times.", "The heat capacity is 2.44 MJ/(m³ K). In displacements as large as classical thermal motion's, the cubic forces are 17% of the harmonic ones. The strongest bonds set that figure, which says little of a loosely held atom. Over all the modes, most of which carry little heat, the phonons' widths are on average 3.6% of their frequencies. Four-phonon collisions make 10% of the scattering of those that carry the heat.", "Half of the heat is carried by phonons below 64 cm⁻¹, and nine tenths below 331, in a spectrum that reaches 3153 and whose widest gap runs from 1025 to 3054. Half is carried by free paths of over 5.9 nm, in modes that hold 1.6% of the heat capacity. Half is carried by phonons that are faster than 2.1 km/s, and half by those that live longer than 2.8 ps. These medians follow whichever modes still carry the heat, so more scattering can raise them.", "By frequency, in steps of 100 cm⁻¹ from zero, the shares of the heat are 68, 17, 6, 3, 1, 1, 0 and 2%, with 4% above 800. By branch, counted from the lowest at each wavevector, the first 6 carry 8, 17, 15, 16, 10 and 4%, and the other 48 together 31%.", "These are the 8 modes with the largest shares of the heat on this mesh of 441 wavevectors, each with its number of equivalent wavevectors, its frequency, speed and lifetime, and their joint share: branch 4 at q = (1/7, 0, 0), ×6, 48 cm⁻¹, 3.5 km/s, 9.0 ps, 5.2%; branch 2 at q = (1/7, 0, 0), ×6, 28 cm⁻¹, 2.3 km/s, 16 ps, 4.1%; branch 2 at q = (0, 1/7, 1/3), ×6, 34 cm⁻¹, 2.9 km/s, 12 ps, 3.9%; branch 1 at q = (1/7, 0, 0), ×6, 27 cm⁻¹, 2.8 km/s, 8.4 ps, 3.0%; branch 5 at q = (0, 1/7, 1/3), ×6, 62 cm⁻¹, 4.0 km/s, 4.4 ps, 2.7%; branch 2 at q = (1/7, 0, 1/3), ×6, 35 cm⁻¹, 3.0 km/s, 6.8 ps, 2.3%; branch 3 at q = (0, 0, 1/3), ×2, 33 cm⁻¹, 5.7 km/s, 6.8 ps, 1.8%; branch 1 at q = (0, 1/7, 1/3), ×6, 29 cm⁻¹, 1.9 km/s, 12 ps, 1.7%. The modes nearest Γ also stand for the longer waves that the mesh misses, so their shares, and those of the lowest frequencies, depend on the mesh.", "It would be 9% higher without four-phonon scattering, the same with one isotope of each element, and 1% lower by relaxation times, which treat every collision as resisting the flow. Tunnelling between modes gives 22% of it, or 0.33 W/(m K), which is left out of the shares of the heat above. Our own correction for the longest sound waves, which phono3py's mesh samples poorly, gives 9% of the conductivity. In grains of 100 nm, whose walls scatter every phonon, it is 1.36 W/(m K), or 91% as much. That includes 0.33 W/(m K) of tunnelling, which was calculated again with the walls' scattering added to the modes' widths. Of the heat in those grains, tunnelling aside, half is carried below 68 cm⁻¹ and nine tenths below 355, and the lowest three branches carry 37%. With tunnelling, the conductivity within such a grain is 1.57 W/(m K) along a, 1.57 along b and 0.95 along c. Tunnelling isn't calculated again for the mean values without four-phonon scattering and with one isotope of each element, but is held at 0.33 W/(m K).", "By the fitted force constants, the lowest optical mode at Γ is 34 cm⁻¹, moving the atoms mostly perpendicular to c, with 60% of its kinetic energy on Ba and 28% on O (23% on O2); and the lowest mode of the waves that double the cell, at q = (0, 0, 3/2), is 38 cm⁻¹, moving the atoms mostly perpendicular to c, with 89% of its kinetic energy on Ba. Under 40 cm⁻¹ the fit can be off by tens of cm⁻¹, and can hide a weak instability. A mode can be low because its atoms are heavy, so these shares needn't show which atom is held most loosely.", "Its harmonic spectrum, by frozen waves, leaves it unsettled whether any mode is imaginary. The lowest came out at 8i cm⁻¹ at Γ."]}, "run_times": {"this_property": ["Drawing of randomly displaced supercells: 3 s on 4 vCPUs (Intel Xeon).", "r²SCAN+U single point, 39 runs (spin-polarised): from 98 s (108 atoms, 4 k-points) to 26 min (180 atoms, 6 k-points) on 16 vCPUs (AMD EPYC), summing to 5.0 h.", "r²SCAN+U single point, with its SCF unconverged, 5 runs (spin-polarised): from 15 min (144 atoms, 2 k-points) to 2.5 h (180 atoms, 6 k-points) on 16 vCPUs (AMD EPYC), summing to 4.0 h.", "r²SCAN+U single point, 5 runs (spin-polarised): from 21 min (144 atoms, 2 k-points) to 3.0 h (180 atoms, 6 k-points) on 32 vCPUs, summing to 6.0 h.", "PBEsol+U single point, 3 runs (36 atoms, spin-polarised): from 23 s (24 k-points) to 85 s (96 k-points) on 16 vCPUs (AMD EPYC), summing to 2.4 min.", "PBEsol+U search for the lowest filling of the orbitals (36 atoms, 8 k-points, spin-polarised, light settings): 11 min on 4 vCPUs (AMD EPYC).", "PBEsol+U relaxation (36 atoms, 24 k-points, spin-polarised, 12 steps): 2.5 min on 16 vCPUs (AMD EPYC).", "PBEsol+U single point with band energies, 2 runs (36 atoms, 96 k-points, spin-polarised): 72 s (bands at 47 k-points) and 79 s (bands at 65 k-points) on 16 vCPUs (AMD EPYC).", "PBEsol+U DFPT permittivity and Born charges with their ground state (36 atoms, 36 k-points, 96-point k-mesh for the field's response in a reduced basis, spin-polarised): 16 min on 16 vCPUs (AMD EPYC).", "phono3py and FourPhonon, phonon Boltzmann transport with three-phonon scattering and randomly sampled four-phonon processes, after a fit of force constants to given forces (18 atoms, 441 three-phonon q-points): 5.7 min on 16 vCPUs (AMD EPYC).", "Together these used 347 vCPU-hours."]}}